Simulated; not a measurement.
{"formula": "CuMnHfS4", "space_group": "Imma", "property": "phonon spectrum", "method": {"name": "harmonic phonons by finite displacements in r²SCAN", "program": "The DFT code for the forces and phonopy 4.13 for the interpolation, with our own scripts for the force constants and sums", "known_error": "In our tests on crystals that r²SCAN makes magnetic metals, the highest optical frequency at Γ, without any longitudinal shift, was typically 4% from the measured one and at worst 19% (12 crystals), but it gave a stable ferromagnet (hcp Co) a large imaginary mode in two programs."}, "notes": ["The force constants are from frozen waves at 5 distinct wavevectors, on a superlattice that is at least 14 Å across.", "The electrons are smeared by 0.15 eV, which weakens any anomaly that comes from the Fermi surface.", "The sums over the modes are given whether or not the crystal survives to each temperature, and leave out anharmonicity, thermal expansion, the electrons' part and the spins' part.", "The k-points can move a metal's low modes far: in our tests a denser mesh raised one by half in one metal, and made a large imaginary one real in another.", "An instability that the Fermi surface causes between the calculated wavevectors could be missed, as could a weak one to a uniform strain.", "The Debye temperature is that of a Debye spectrum with the same mean frequency, and can lie far from the usual one, which rests on the sound waves.", "The dispersion's lines are in the reciprocal axes of the conventional cell, and run from Γ up to the wave that doubles the primitive cell. A point with * is interpolated, which is least sure for the lowest branches, and can make a real mode imaginary.", "Wavevectors q are in the reciprocal axes of the conventional cell.", "The values leave out spin–orbit coupling.", "The remaining notes are on the crystal's structure and ground state.", "r²SCAN can give a metal moments that are too large, or that the real one lacks, and can choose the wrong order."], "caution": "Some of these results are doubtful; see the notes after them.", "values": {"has_imaginary_modes": false, "highest_frequency_cm-1": 389, "optical_frequencies_at_gamma_cm-1": [57, 60, 69, 78, 82, 89, 97, 102, 108, 114, 141, 149, 149, 164, 165, 172, 173, 185, 197, 200, 202, 229, 244, 247, 250, 257, 268, 269, 273, 291, 294, 315, 318, 322, 329, 331, 345, 372, 389], "frequencies_at_zone_boundary_cm-1": {"q = (0, 1/2, 1/2)": [38, 40, 60, 66, 81, 83, 84, 86, 98, 99, 114, 120, 138, 147, 153, 160, 160, 168, 175, 175, 180, 189, 202, 222, 224, 230, 243, 247, 260, 266, 268, 284, 290, 314, 319, 323, 330, 338, 342, 354, 363, 369], "q = (0, 0, 1)": [45, 57, 59, 65, 72, 75, 90, 108, 110, 110, 111, 118, 130, 135, 152, 152, 169, 181, 186, 186, 186, 191, 194, 210, 211, 223, 234, 259, 273, 273, 280, 280, 291, 303, 315, 323, 326, 332, 334, 343, 363, 382], "q = (1/2, 0, 1/2)": [51, 52, 54, 54, 81, 84, 91, 97, 99, 104, 122, 124, 130, 135, 137, 156, 165, 167, 183, 185, 187, 195, 201, 218, 227, 240, 257, 259, 266, 266, 278, 281, 284, 309, 317, 317, 322, 326, 336, 338, 376, 376], "q = (1/2, 1/2, 0)": [56, 56, 66, 66, 88, 88, 93, 93, 108, 108, 115, 115, 142, 142, 146, 146, 156, 156, 176, 176, 188, 188, 223, 223, 237, 237, 254, 254, 266, 266, 272, 272, 302, 302, 324, 324, 325, 325, 354, 354, 358, 358]}, "dispersion_cm-1": {"(ζ, 0, 0)": {"ζ = 0": [0, 0, 0, 57, 60, 69, 78, 82, 89, 97, 102, 108, 114, 141, 149, 149, 164, 165, 172, 173, 185, 197, 200, 202, 229, 244, 247, 250, 257, 268, 269, 273, 291, 294, 315, 318, 322, 329, 331, 345, 372, 389], "ζ = 1/2*": [46, 51, 58, 62, 82, 87, 87, 103, 105, 106, 108, 110, 123, 147, 149, 152, 165, 168, 183, 184, 186, 194, 203, 217, 229, 236, 261, 262, 263, 264, 278, 281, 291, 302, 317, 318, 321, 322, 338, 339, 373, 379], "ζ = 1": [45, 57, 59, 65, 72, 75, 90, 108, 110, 110, 111, 118, 130, 135, 152, 152, 169, 181, 186, 186, 186, 191, 194, 210, 211, 223, 234, 259, 273, 273, 280, 280, 291, 303, 315, 323, 326, 332, 334, 343, 363, 382]}, "(0, ζ, 0)": {"ζ = 0": [0, 0, 0, 57, 60, 69, 78, 82, 89, 97, 102, 108, 114, 141, 149, 149, 164, 165, 172, 173, 185, 197, 200, 202, 229, 244, 247, 250, 257, 268, 269, 273, 291, 294, 315, 318, 322, 329, 331, 345, 372, 389], "ζ = 1/2*": [37, 57, 63, 64, 73, 84, 87, 89, 99, 100, 105, 116, 135, 154, 155, 157, 162, 168, 174, 176, 182, 190, 196, 220, 229, 237, 237, 252, 257, 260, 273, 285, 286, 314, 318, 326, 327, 339, 342, 356, 358, 372], "ζ = 1": [45, 57, 59, 65, 72, 75, 90, 108, 110, 110, 111, 118, 130, 135, 152, 152, 169, 181, 186, 186, 186, 191, 194, 210, 211, 223, 234, 259, 273, 273, 280, 280, 291, 303, 315, 323, 326, 332, 334, 343, 363, 382]}, "(0, 0, ζ)": {"ζ = 0": [0, 0, 0, 57, 60, 69, 78, 82, 89, 97, 102, 108, 114, 141, 149, 149, 164, 165, 172, 173, 185, 197, 200, 202, 229, 244, 247, 250, 257, 268, 269, 273, 291, 294, 315, 318, 322, 329, 331, 345, 372, 389], "ζ = 1/2*": [37, 40, 59, 59, 61, 71, 84, 89, 95, 104, 113, 116, 122, 139, 146, 162, 163, 166, 175, 184, 184, 194, 194, 197, 225, 235, 251, 258, 259, 262, 275, 285, 290, 296, 315, 321, 323, 332, 335, 340, 368, 386], "ζ = 1": [45, 57, 59, 65, 72, 75, 90, 108, 110, 110, 111, 118, 130, 135, 152, 152, 169, 181, 186, 186, 186, 191, 194, 210, 211, 223, 234, 259, 273, 273, 280, 280, 291, 303, 315, 323, 326, 332, 334, 343, 363, 382]}}, "density_of_states": {"bin_width_cm-1": 20, "percent_of_modes": [0, 1, 6, 5, 8, 8, 4, 7, 7, 7, 3, 6, 5, 7, 4, 4, 9, 3, 4, 1]}, "mean_frequency_cm-1": 200, "mean_frequency_by_element_cm-1": {"Cu": 127, "Mn": 171, "Hf": 101, "S": 251}, "debye_temperature_of_the_mean_frequency_K": 384, "widest_gap_cm-1": 0, "zero_point_energy_meV_per_atom": 37.3, "vibrational_free_energy_meV_per_atom": {"50 K": 37, "100 K": 33, "200 K": 17, "298 K": -10, "600 K": -135, "1000 K": -359}, "vibrational_entropy_J_per_K_mol_atoms": {"50 K": 3.2, "100 K": 9.9, "200 K": 22.0, "298 K": 30.6, "600 K": 47.2, "1000 K": 59.8}, "isochoric_heat_capacity_J_per_K_mol_atoms": {"50 K": 6.1, "100 K": 13.6, "200 K": 20.6, "298 K": 22.8, "600 K": 24.4, "1000 K": 24.7}, "isochoric_specific_heat_at_298_K_J_per_g_K": 0.375, "mean_on_site_force_constant_N_per_m": {"Cu": 71, "Mn": 113, "Hf": 158, "S": 131}, "rms_displacement_along_one_axis_at_298_K_Å": {"Cu": 0.107, "Mn": 0.096, "Hf": 0.096, "S": 0.091}, "rms_displacement_along_one_axis_at_0_K_Å": {"Cu": 0.049, "Mn": 0.047, "Hf": 0.036, "S": 0.05}, "rms_displacement_by_axis_at_298_K_Å": {"Cu": {"a": 0.108, "b": 0.106, "c": 0.106}, "Mn": {"a": 0.086, "b": 0.088, "c": 0.111}, "Hf": {"a": 0.084, "b": 0.098, "c": 0.105}, "S": {"a": 0.087, "b": 0.088, "c": 0.097}}}, "structure": {"cell": {"a": 7.162, "b": 7.097, "c": 10.498}, "sites": [["Cu", "4e", 0, 0.25, 0.6124], ["Mn", "4a", 0, 0, 0], ["Hf", "4c", 0.25, 0.25, 0.25], ["S", "8h", 0, 0.0014, 0.2506], ["S", "8i", 0.2308, 0.25, 1.005]], "relaxed_in": "r²SCAN", "starting_structure": "a calculated one, made by putting other elements into a structure from the Materials Project or the Crystallography Open Database and relaxing it with the learned potential PET-OMat"}, "ground_state": {"method": "r²SCAN", "program": "dft", "energy_above_hull_meV_per_atom": 2, "magnetic_order": "antiferromagnetic", "kind_of_order_is_decided_in_this_method": false}, "notes_on_the_results": {"notes": ["The zone's boundary is listed only where a wave doubles the cell. The softest mode there has 76% of its kinetic energy on Hf and 17% on S, and moves the atoms mostly along a. Hf moves furthest.", "The spectrum has no gap wider than 6 cm⁻¹.", "It's calculated as a metal, without LO–TO splitting, so if the real crystal has a gap, the top of each band of modes may be too low.", "The forces are those of its calculated antiferromagnetic order at 0 K.", "The remaining notes are on the crystal's structure and ground state.", "The magnetic order is undecided, since the lowest states are too close to rank with confidence.", "Against the structure on which the magnetic orders were first compared, the lowest one's relaxation strains the crystal by up to 3.2% and shifts atoms by up to 0.06 Å.", "The ground state's bands, in r²SCAN, touch or overlap only slightly, and that functional can close a real gap."]}, "run_times": {"this_property": ["r²SCAN single point, 66 runs (spin-polarised): from 32 s (14 atoms, 6×6×6 k-mesh) to 2.6 min (28 atoms, 108 k-points) on 16 vCPUs, summing to 1.9 h.", "phonopy, phonon spectrum and thermal properties from given force constants (14 atoms): 2 s on 4 vCPUs (AMD EPYC).", "phonopy, phonon density of states from given force constants (14 atoms): 2 s on 4 vCPUs (AMD EPYC).", "phonopy, phonon dispersion from given force constants (14 atoms): 1 s on 4 vCPUs (AMD EPYC).", "Together these used 30 vCPU-hours."]}}